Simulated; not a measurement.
{"formula": "NaAlO2", "space_group": "Pna2_1", "property": "lattice thermal conductivity", "of": {"temperature_K": 600}, "method": {"name": "the phonons' Boltzmann equation with three-phonon, four-phonon and isotope scattering, and wave-like tunnelling between branches, on forces from r²SCAN", "program": "The DFT code, phono3py 4.13 and FourPhonon 1.3, with our own scripts for the force constants", "known_error": "In our test of r²SCAN near 300 K on 44 crystals that are bonded in three dimensions, it lay typically 13% above single crystals' measured values and 50% above polycrystals', and one in ten was off by a factor of 2."}, "notes": ["The crystal is taken as perfectly ordered, and any mixing of its elements on one kind of site, as in a solid solution, would usually lower the conductivity, and greatly if their masses differ widely.", "The conductivity is a mean over directions, for the perfect lattice as it is at 0 K, whether or not that survives to this temperature.", "The force constants were fitted to the forces in 86 randomly displaced supercells, with Born charges found by perturbation theory with r²SCAN.", "The strongest bonds set the cubic forces' share, which says little of a loosely held atom.", "The carriers' medians are weighted by the heat that each mode carries, and that of the free path needn't be the product of the other two. These medians follow whichever modes still carry the heat, so more scattering can raise them.", "Branches are counted from the lowest at each wavevector.", "The phonons' mesh has 441 wavevectors, and a listed mode's share of the heat is that of all its equivalent wavevectors together. The modes nearest Γ also stand for the longer waves that the mesh misses, so their shares, and those of the lowest frequencies, depend on the mesh.", "Tunnelling between branches is in the conductivity, and is left out of the shares of the heat and of the medians.", "An element's sites are numbered in the order in which the structure lists them.", "Wavevectors q are in the reciprocal axes of the conventional cell.", "The remaining notes are on the crystal's structure and ground state.", "The gap in r²SCAN is typically 20 to 30% too narrow, by our tests."], "values": {"conductivity_W_per_m_K": 4.6, "conductivity_by_axis_W_per_m_K": {"a": 4.0, "b": 5.3, "c": 4.4}, "isotopically_pure_conductivity_W_per_m_K": 4.6, "conductivity_in_100_nm_grains_W_per_m_K": 3.6, "conductivity_by_axis_within_one_100_nm_grain_W_per_m_K": {"a": 3.2, "b": 4.2, "c": 3.4}, "frequency_below_which_heat_is_carried_in_100_nm_grains_cm-1": {"50%": 89, "90%": 336}, "percent_of_heat_by_the_lowest_three_branches_in_100_nm_grains": 67, "lattice_thermal_diffusivity_mm2_per_s": 1.5, "isochoric_heat_capacity_MJ_per_m3_K": 3.05, "heat_carriers": {"median_free_path_nm": 24, "median_speed_km_per_s": 4.0, "median_lifetime_ps": 4.6, "percent_of_heat_capacity_that_carries_half_the_heat": 0.56}, "frequency_below_which_heat_is_carried_cm-1": {"50%": 73, "90%": 254}, "percent_of_heat_by_frequency_cm-1": {"0 to 50": 32, "50 to 100": 37, "100 to 150": 13, "150 to 200": 6, "200 to 250": 3, "250 to 300": 2, "300 to 350": 1, "350 to 400": 1, "400 to 450": 1, "over 450": 5}, "percent_of_heat_by_branch": {"1": 29, "2": 31, "3": 16, "4": 3, "5": 2, "6": 2, "7 to 48": 18}, "modes_that_carry_the_most_heat": [{"branch": 2, "at": "q = (0, 0, 1/9)", "equivalent_wavevectors": 2, "frequency_cm-1": 35, "speed_km_per_s": 4.8, "lifetime_ps": 40, "percent_of_heat": 4.0}, {"branch": 1, "at": "q = (1/7, 1/7, 1/9)", "equivalent_wavevectors": 8, "frequency_cm-1": 45, "speed_km_per_s": 4.0, "lifetime_ps": 14, "percent_of_heat": 3.3}, {"branch": 1, "at": "q = (0, 1/7, 0)", "equivalent_wavevectors": 2, "frequency_cm-1": 34, "speed_km_per_s": 4.9, "lifetime_ps": 34, "percent_of_heat": 3.3}, {"branch": 2, "at": "q = (0, 1/7, 0)", "equivalent_wavevectors": 2, "frequency_cm-1": 34, "speed_km_per_s": 4.9, "lifetime_ps": 33, "percent_of_heat": 3.2}, {"branch": 2, "at": "q = (1/7, 0, 0)", "equivalent_wavevectors": 2, "frequency_cm-1": 43, "speed_km_per_s": 4.7, "lifetime_ps": 21, "percent_of_heat": 2.7}, {"branch": 2, "at": "q = (0, 1/7, 1/9)", "equivalent_wavevectors": 4, "frequency_cm-1": 41, "speed_km_per_s": 4.3, "lifetime_ps": 18, "percent_of_heat": 2.5}, {"branch": 1, "at": "q = (0, 0, 1/9)", "equivalent_wavevectors": 2, "frequency_cm-1": 24, "speed_km_per_s": 3.4, "lifetime_ps": 49, "percent_of_heat": 2.4}, {"branch": 2, "at": "q = (1/7, 1/7, 1/9)", "equivalent_wavevectors": 8, "frequency_cm-1": 58, "speed_km_per_s": 4.4, "lifetime_ps": 8.3, "percent_of_heat": 2.4}], "heat_capacity_weighted_anharmonic_linewidth_percent_of_frequency": 3.9, "cubic_forces_at_classical_thermal_displacements_percent_of_harmonic": 23, "four_phonon_percent_of_heat_carrying_phonons_scattering": 14, "tunnelling_percent_of_conductivity": 18}, "structure": {"cell": {"a": 5.388, "b": 7.007, "c": 5.202}, "sites": [["Na", "4a", 0.0674, 0.1227, 0], ["Al", "4a", 0.0621, 0.6259, 0.0174], ["O", "4a", 0.0333, 0.5785, 0.3487], ["O", "4a", 0.1229, 0.1728, 0.4454]], "relaxed_in": "r²SCAN", "starting_structure": "a calculated one from the Materials Project"}, "ground_state": {"method": "r²SCAN", "program": "dft", "energy_above_hull_meV_per_atom": 0, "magnetic_order": "none"}, "notes_on_the_results": {"notes": ["The conductivity would be 15% higher without four-phonon scattering, and unchanged in the relaxation-time approximation.", "Our own correction for the longest sound waves, which phono3py's mesh samples poorly, gives 13% of the conductivity.", "The grains' walls are taken to scatter every phonon. The conductivity in grains includes 0.84 W/(m K) of tunnelling, which was calculated again with the walls' scattering added to the modes' widths. The values by axis within one grain include tunnelling.", "Tunnelling isn't calculated again for the mean values without four-phonon scattering and with one isotope of each element, but is held at 0.83 W/(m K).", "By the fitted force constants, the lowest optical mode at Γ is 129 cm⁻¹, with 48% of its kinetic energy on O (31% on O1 and 17% on O2), 33% on Na and 18% on Al; and the lowest mode of the waves that double the cell, at q = (0, 1/2, 1/2), is 83 cm⁻¹, with 47% of its kinetic energy on O (24% on O2 and 22% on O1), 43% on Na and 11% on Al. A mode can be low because its atoms are heavy, so these shares needn't show which atom is held most loosely.", "A separate calculation of its harmonic spectrum, by frozen waves, found no imaginary mode at its own wavevectors."]}, "run_times": {"this_property": ["Drawing of randomly displaced supercells: 2 s on 4 vCPUs (AMD EPYC).", "r²SCAN single point, 58 runs: from 6 s (64 atoms, 2×2×2 k-mesh) to 13 s (80 atoms, 2×2×2 k-mesh) on 16 vCPUs (AMD EPYC), summing to 8.0 min.", "r²SCAN single point, 32 runs: from 11 s (48 atoms, 6 k-points) to 26 s (48 atoms, 2×2×2 k-mesh) on 4 vCPUs (AMD EPYC), summing to 8.9 min.", "r²SCAN DFPT permittivity and Born charges with their ground state (16 atoms, 54 k-points, further k-points of its own for the field's response): 12 s on 16 vCPUs (AMD EPYC).", "phono3py and FourPhonon, phonon Boltzmann transport with three-phonon scattering and randomly sampled four-phonon processes, after a fit of force constants to given forces (16 atoms, 441 three-phonon q-points): 5.8 min on 16 vCPUs (AMD EPYC).", "Together these used 4.3 vCPU-hours."]}}